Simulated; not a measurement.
{"formula": "LiTl3Pa2Te6", "space_group": "C2/m", "property": "relaxed structure and formation energy", "method": {"name": "r²SCAN+rVV10", "program": "dft", "known_error": "On compounds of Pa to Cm in our tests, with or without rVV10, it missed over 50 measured formation enthalpies by 0.07 to 0.08 eV per atom and 147 volumes by 2.2% on average. Its competing phases and elements may have used any of our builds. Put on one zero, their energies agreed within 0.13 meV per atom in nine of ten, but about one magnetic run in fifty ended in another state."}, "notes": ["A learned potential took the relaxation's first steps, and DFT finished it. No distortion of lower symmetry was looked for, except any that an order of spins or orbitals brings, so the crystal may be unstable against one.", "The values with spin–orbit coupling rest on a further run, with no atom moved and the spins started along c. All the others leave it out. With Pa to Cm we haven't tested the coupling's effect on the formation energy against measurement, and it can differ much between functionals and between programs.", "The hull is built from a list of measured and predicted phases of these elements, in the same method. Most of those were relaxed by a learned potential and then loosely by DFT, which in a few left the potential's cell as it was.", "In our tests the cohesive energies of Th to Cm missed by up to 1 eV per atom.", "Without spin–orbit coupling, which lowers free atoms of Tl, Pb, Bi and Po, the cohesive energy is too high.", "A label such as Tl1 counts that element's sites, in the structure's order.", "The formation energy is relative to bcc Li, hcp Tl, tetragonal Pa and trigonal Te.", "Our list of phases has no other structure of this formula, so none was compared.", "Few compounds of Pa have been made, so a missing competing phase is likelier than usual.", "A partly filled 5f shell has several states in r²SCAN, and a calculation can end in one that is up to 0.1 eV per atom above the lowest, with another gap and another ranking of the magnetic orders.", "The moments on protactinium are the spins alone, without the orbital moment, which opposes the spin and is usually as large or larger. The real moments on protactinium, and their order, may be quite different, or they may vanish.", "Protactinium has no stable isotope, so this crystal is radioactive.", "Its gap is called direct or indirect in the zone of the magnetic cell, which is twice as large as the crystal's primitive cell and folds its bands.", "With moments on an open 5f shell, the gap in r²SCAN+rVV10 was typically one to two thirds of HSE06's in our tests, both without spin–orbit coupling, which may narrow them.", "With spin–orbit coupling a gap in r²SCAN+rVV10 is usually too narrow, so it needn't be nearer the real one than the gap without.", "r²SCAN+rVV10 can choose the wrong magnetic order, or give one to a crystal that really has none."], "caution": "Some of these results are doubtful; see the notes after them.", "values": {"formation_energy_eV_per_atom": -0.824, "energy_above_hull_meV_per_atom": 5, "cohesive_energy_eV_per_atom": 3.94, "band_gap_eV": 0.8, "gap_is_direct": true, "least_direct_gap_eV": 0.8, "density_g_per_cm3": 7.41, "volume_Å3_per_atom": 34.52, "magnetic_order": "antiferromagnetic", "kind_of_order_is_decided_in_this_method": true, "net_moment_μB_per_formula_unit": 0.0, "formation_energy_with_spin_orbit_eV_per_atom": -0.787, "band_gap_with_spin_orbit_eV": 0.6, "dimensions_of_bonding": 3, "is_polar": false, "nearest_neighbours_Å": {"Pa–Te": 3.08, "Li–Te": 3.11, "Tl–Te": 3.41}, "neighbours": {"Li": "6 Te (2 at 3.11 and 4 at 3.15 Å) [LiTe₆ octahedron]", "Tl1": "6 Te (2 at 3.43 and 4 at 3.45 Å) [TlTe₆ octahedron, angles 80 to 100°]", "Tl2": "6 Te (2 at 3.41, 2 at 3.44 and 2 at 3.46 Å) [TlTe₆ octahedron, angles 80 to 101°]", "Pa": "6 Te (2 at 3.08 and 4 at 3.09 Å) [PaTe₆ octahedron]", "Te1": "2 Pa at 3.08 Å, 1 Li at 3.11 Å and 3 Tl (1 at 3.43 and 2 at 3.46 Å)", "Te2": "2 Pa at 3.09 Å, 1 Li at 3.15 Å and 3 Tl (1 at 3.41, 1 at 3.44 and 1 at 3.45 Å)"}, "lowest_mixture_of_other_formulas": [{"formula": "Tl2PaTe3", "space_group": "C2/m", "share_of_atoms": 0.75, "formation_energy_eV_per_atom": -0.734, "structure_is_from": "Alexandria"}, {"formula": "Li2Te", "space_group": "Fm-3m", "share_of_atoms": 0.125, "formation_energy_eV_per_atom": -1.178, "structure_is_from": "the Materials Project"}, {"formula": "PaTe2", "space_group": "Immm", "share_of_atoms": 0.125, "formation_energy_eV_per_atom": -1.044, "structure_is_by_analogy": true}], "energy_above_that_mixture_meV_per_atom": 5}, "structure": {"cell": {"a": 7.689, "b": 13.329, "c": 8.475, "beta": 107.47}, "sites": [["Li", "2a", 0, 0, 0], ["Tl", "2d", 0, 0.5, 0.5], ["Tl", "4h", 0, 0.1657, 0.5], ["Pa", "4g", 0, 0.3332, 0], ["Te", "4i", 0.2659, 0, 0.7871], ["Te", "8j", 0.2421, 0.1696, 0.2182]], "relaxed_in": "r²SCAN+rVV10", "before_relaxation": {"source": "a calculated one from the Alexandria database", "space_group": "C2/m", "cell": {"a": 7.645, "b": 13.271, "c": 8.616, "beta": 107.12}, "sites": [["Li", "2a", 0, 0, 0], ["Tl", "2d", 0, 0.5, 0.5], ["Tl", "4h", 0, 0.1653, 0.5], ["Pa", "4g", 0, 0.3328, 0], ["Te", "4i", 0.2677, 0, 0.7908], ["Te", "8j", 0.2411, 0.1697, 0.2145]]}}, "notes_on_the_results": {"notes": ["Through its 6 Te, Li shares edges with 6 Tl and 6 Pa, and corners with 6 Tl. Through its 6 Te, each Tl shares edges with 2 Li, 6 Tl and 4 Pa, and corners with 2 Li and 4 Pa. Through its 6 Te, Pa shares edges with 3 Li, 6 Tl and 3 Pa, and corners with 6 Tl.", "Spin–orbit coupling changes the gap by at most a third, and on average narrows the direct gaps by under a third of the least one, so the bands are taken not to be inverted by it. Its band edges weren't searched for again with spin–orbit coupling, so its gap with that may be too wide."]}, "run_times": {"relaxation_and_ground_state": ["The learned potential PET-MAD, first guess at the structure, which DFT may not use (12 atoms): 16 s on 4 vCPUs (Intel Xeon).", "r²SCAN+rVV10 single point, 2 runs (12 atoms): 20 s (40 k-points, light settings) and 37 s (3×3×3 k-mesh, spin-polarised) on 4 vCPUs (Intel Xeon).", "r²SCAN+rVV10 single point, 13 runs (spin-polarised): from 9 s (12 atoms, 40 k-points, light settings) to 37 s (24 atoms, 20 k-points, light settings) on 16 vCPUs, summing to 3.6 min.", "r²SCAN+rVV10 relaxation, 4 runs (spin-polarised): from 18 s (12 atoms, 48 k-points, 6 steps) to 94 s (24 atoms, 30 k-points, 6 steps) on 16 vCPUs, summing to 2.7 min.", "r²SCAN+rVV10 single point with band energies, 4 runs (24 atoms, spin-polarised): from 49 s (16 k-points, bands at 11 k-points) to 2.7 min (50 k-points, bands at 62 k-points) on 16 vCPUs, summing to 6.3 min.", "r²SCAN+rVV10+SOC single point with band energies (24 atoms, 16 k-points, bands at 11 k-points): 4.7 min on 16 vCPUs (Intel Xeon).", "Together these used 4.7 vCPU-hours."]}}